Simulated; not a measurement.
{"formula": "Cu2Cd", "space_group": "P6_3/mmc", "property": "plasma frequency and Fermi velocity", "method": {"name": "r²SCAN", "program": "The DFT code and BoltzTraP2 26.3.1", "known_error": "In our tests on 28 metals, its plasma frequencies missed the measured ones by 13% in the median and were mostly too high, most of all in the magnets Fe and FeSn, at 1.7 and 2.6 times the measured."}, "notes": ["BoltzTraP2 interpolated the bands from 1596 irreducible k-points. The sums over the Fermi surface are at 300 K, without spin–orbit coupling. The plasma frequency is Drude's, unscreened. All electrons are taken to have one mean free path λ, which isn't calculated. Correlations that make electrons heavier are left out."], "structure": {"cell": {"a": 4.973, "c": 8.003}, "sites": [["Cu", "2a", 0, 0, 0], ["Cu", "6h", 0.1686, 0.3372, 0.25], ["Cd", "4f", "1/3", "2/3", 0.5616]], "relaxed_in": "r²SCAN", "starting_structure": "a calculated one from the Materials Project"}, "values": {"plasma_frequency_eV": 6.92, "rms_fermi_velocity_1e5_m_per_s": 8.8, "resistivity_times_mean_free_path_1e-16_ohm_m2": 9.74, "lowest_plasma_frequency_eV": 6.33, "highest_plasma_frequency_eV": 7.2, "resistivity_times_mean_free_path_along_best_axis_1e-16_ohm_m2": 9.18, "resistivity_times_mean_free_path_along_worst_axis_1e-16_ohm_m2": 11.1}, "ground_state": {"method": "r²SCAN", "program": "dft", "energy_above_hull_meV_per_atom": 10, "magnetic_order": "none"}, "notes_on_the_results": {"notes": ["The plasma frequency is 7.20 eV in the ab plane and 6.33 along c, with a root mean square of 6.92. On their own k-mesh, these sums have 0.34 states per eV and atom at the Fermi level.", "The resistivity times λ is 9.18 × 10⁻¹⁶ Ω m² in the ab plane and 11.1 along c, with a harmonic mean of 9.74."]}, "run_times": {"this_property": ["r²SCAN single point with band energies (12 atoms, 320 k-points, bands at 56 k-points): 23 s on 4 vCPUs (AMD EPYC).", "r²SCAN single point with band energies, 9 runs (12 atoms, 320 k-points): from 9 s (bands at 105 k-points) to 33 s (bands at 798 k-points) on 16 vCPUs (AMD EPYC), summing to 3.3 min.", "BoltzTraP2, band interpolation and Boltzmann transport, 5 runs (12 atoms, 7 bands): from 17 s (280 irreducible k-points) to 47 s (1,596 irreducible k-points) on 4 vCPUs (AMD EPYC), summing to 2.4 min.", "Together these used 64 vCPU-minutes."]}}